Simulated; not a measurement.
{"formula": "RbK5O3", "space_group": "C2/m", "property": "refractive index and optical absorption", "method": {"name": "r²SCAN+rVV10 by independent particles, moved to HSE06's gap, without excitons, local fields, phonons or spin–orbit coupling", "program": "dft", "known_error": "In our tests on 54 crystals with direct gaps over 1.2 eV, it missed the refractive index measured below the gap by 3% on average, while Abbe numbers were about a quarter too high, and absorption near the edge was often only half the measured."}, "notes": ["The onsets share the error of HSE06's gap. In our tests on 150 semiconductors to which it gave 1 to 4 eV, HSE06 missed the measured gap by 0.3 eV on average, and was up to about 1 eV too narrow in ionic ones."], "caution": "Some of these results are doubtful; see the notes after them.", "values": {"refractive_index_at_long_wavelengths": 1.72, "electronic_permittivity": 2.97, "refractive_index_at_589_nm": 1.98, "refractive_index_at_589_nm_by_polarisation": {"at 47° from a": 1.83, "along b": 2.05, "at 27° from c": 2.06}, "birefringence_at_long_wavelengths": 0.081, "birefringence_at_589_nm": 0.233, "abbe_number": null, "onset_of_direct_absorption_at_1_per_μm_eV": 2.02, "onset_above_band_gap_eV": 0.25, "onset_of_direct_absorption_at_10_per_μm_eV": 2.73, "direct_absorption_at_589_nm_per_μm": 3.1, "efficiency_of_an_ideal_solar_cell_0.5_μm_thick_by_direct_absorption_percent": 19.9}, "structure": {"cell": {"a": 12.072, "b": 8.429, "c": 9.663, "beta": 109.56}, "sites": [["Rb", "4i", 0.2339, 0, 0.0435], ["K", "4g", 0, 0.3104, 0], ["K", "4i", 0.097, 0, 0.2905], ["K", "4i", 0.4461, 0, 0.6284], ["K", "8j", 0.175, 0.187, 0.6521], ["O", "2a", 0, 0, 0], ["O", "2c", 0, 0, 0.5], ["O", "4i", 0.3268, 0, 0.3479], ["O", "4i", 0.34, 0, 0.8262]], "relaxed_in": "r²SCAN+rVV10", "starting_structure": "a calculated one from the Alexandria database"}, "ground_state": {"method": "r²SCAN+rVV10", "program": "dft", "energy_above_hull_meV_per_atom": 91, "magnetic_order": "none"}, "notes_on_the_results": {"notes": ["Every transition is moved up by 0.97 eV, which makes the least direct gap 1.84 eV, as in HSE06. The band gap in HSE06 is 1.76 eV, and without phonons nothing is absorbed between the two.", "The transition across r²SCAN+rVV10's least direct gap, at Γ, is weak: its Kane energy 2|p|²/m is 0.06 eV, as a mean over polarisations. That is summed over the 3 transitions within about 0.03 eV of the lowest. No transition at that point up to 3.0 eV higher has a mean Kane energy of 1 eV.", "Some polarisation reaches 1 per μm at 1.99 eV, and at 2.31 eV all of them do, a spread of 0.33 eV. The first polarisation lies at 30° from c and the last at 46° from a, 87° apart.", "Up to 9 eV, the mean ε₂, smoothed by 0.1 eV, has peaks of 1.4 at 4.3 eV, 2.7 at 6.5 eV and 0.78 at 7.9 eV.", "Light of 589 nm lies above the direct gap, so the index there is the real part of a complex one, which we haven't tested and which can change fast with the wavelength. The mean index doesn't rise from 656 nm to 486, where it is 1.90 and 1.90, so it has no Abbe number.", "Sunlight (AM1.5G) offers 20.6 mA/cm² above the band gap of 1.76 eV, of which a film 500 nm thick on a mirror, with no reflection at its front, absorbs 14.8 by direct transitions. With only the radiative loss of a perfect absorber with that gap, a film's efficiency would be 19.9%. That is as uncertain as the absorption near the edge.", "The shift exceeds the gap that it corrects, so the strength of the absorption near the edge is uncertain.", "The remaining notes are on the crystal's structure and ground state.", "At its size, the gap in r²SCAN+rVV10 is typically 20 to 40% too narrow, by our tests, and can be under half the real one."]}, "run_times": {"this_property": ["HSE06 single point with band energies (18 atoms, 45 k-points, bands at 5 k-points): 28 s on 32 vCPUs (Intel Xeon).", "r²SCAN+rVV10 single point with independent-particle optics (18 atoms, 75 k-points, 156 bands, k·p interpolation between the k-points): 39 s on 16 vCPUs (Intel Xeon).", "r²SCAN+rVV10 single point with independent-particle optics (18 atoms, 75 k-points, 1 k-point for the optics, 28 empty bands): 29 s on 16 vCPUs (Intel Xeon).", "Together these used 33 vCPU-minutes."]}}